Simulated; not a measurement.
{"formula": "Li2MnCrO4", "space_group": "C2/c", "property": "band gap", "method": {"name": "HSE06, without phonons or spin–orbit coupling", "program": "dft", "known_error": "In our tests on 44 magnetic insulators of 3d metals, HSE06 missed the measured gap, mostly an edge of absorption, by 0.7 eV on average, and was usually too wide."}, "notes": ["HSE06's band edges were sought on its k-mesh, at points where the ground state's bands lie at or near their edges, and where its own levels pointed to a narrower gap. So a place that symmetry doesn't fix is usually taken from those bands, and is only rough.", "Excitations within a partly filled d shell can absorb light far below this gap.", "Coordinates of k are in the reciprocal axes of the conventional cell.", "The remaining notes are on the crystal's structure and ground state.", "r²SCAN+U can choose the wrong magnetic order, or give one to a crystal that really has none."], "values": {"band_gap_eV": 3.2, "gap_type": "indirect, but nearly direct", "valence_top_at": "near k = (0.4, 0, −0.2)", "conduction_bottom_at": "zone-boundary point k = (1, 0, −0.5)", "least_direct_gap_eV": 3.21, "least_direct_gap_at": "zone-boundary point k = (1, 0, −0.5)", "sizes_of_the_largest_moments_within_atomic_spheres_μB": {"Mn": 3.31, "Cr": 2.44}}, "structure": {"cell": {"a": 8.075, "b": 8.17, "c": 5.869, "beta": 132.33}, "sites": [["Li", "4a", 0, 0, 0], ["Li", "4c", 0.25, 0.25, 0], ["Mn", "4d", 0.25, 0.25, 0.5], ["Cr", "4b", 0, 0.5, 0], ["O", "8f", 0.0197, 0.2567, 0.5135], ["O", "8f", 0.2292, 0.4897, 0.4643]], "relaxed_in": "r²SCAN+U (U = 1.7 eV on Mn and 1 eV on Cr)", "starting_structure": "a calculated one from the Materials Project"}, "ground_state": {"method": "r²SCAN+U", "program": "dft", "energy_above_hull_meV_per_atom": 18, "band_gap_eV": 1.7, "magnetic_order": "antiferromagnetic"}, "run_times": {"this_property": ["HSE06 single point with band energies (16 atoms, 48 k-points, bands at 3 k-points, spin-polarised): 38 s on 16 vCPUs (Intel Xeon)."]}}